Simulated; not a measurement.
{"formula": "TbPdIn", "space_group": "P-62m", "property": "optical response and colour of a metal", "method": {"name": "r²SCAN", "program": "our DFT code", "known_error": "In our tests on 21 metals, its reflectance near 633 nm missed the measured one by 4 percentage points in the median, but by 19 to 28 in copper, TiN and AuAl₂, and in an earlier test by 38 in VN."}, "notes": ["The spectrum is that of independent particles, without local fields or spin–orbit coupling. The free electrons' damping isn't calculated, but taken as 0.1 eV. The transitions between bands are smeared by 0.1 eV, and their lifetimes, which would smooth peaks and dips, are left out.", "A reflectance is a flat surface's at normal incidence, and the colour is that of its mirror reflection in daylight. They and ε are means over polarisations. The film is free-standing and has that mean ε, and the sunlight is AM1.5G. The sphere is far smaller than the wavelength, and a value for a range is a mean over photon energy. The dip is the lowest clear local minimum from 390 to 750 nm, and its place is only rough.", "The lowest plasmon is taken as the first energy at which ε₁ rises through zero with an ε₂ under 2, or under 5 if that zero is sharp. The strongest peak of energy loss can lie far higher. Over 8 eV ε₁ often grazes zero, so the plasmon can be many eV wide, and another zero could have counted. Its energy hasn't been tested against measurement."], "caution": "The crystal's structure or ground state is in some doubt; see the notes after the results.", "structure": {"cell": {"a": 7.697, "c": 3.818}, "sites": [["Tb", "3f", 0.4085, 0, 0], ["Pd", "1a", 0, 0, 0], ["Pd", "2d", "1/3", "2/3", 0.5], ["In", "3g", 0.7412, 0, 0.5]], "relaxed_in": "r²SCAN", "starting_structure": "a calculated one from the Materials Project"}, "values": {"unscreened_plasma_energy_of_free_electrons_eV": 3.75, "least_unscreened_plasma_energy_over_polarisations_eV": 2.97, "polarisation_of_plasmon_and_onset": "along c", "lowest_plasmon_eV": 12.11, "interband_onset_eV": null, "reflectance_percent": {"450 nm": 50, "550 nm": 48, "633 nm": 49, "650 nm": 50}, "permittivity_at_633_nm": {"ε1": 1.2, "ε2": 16}, "dip_in_reflectance": {"wavelength_nm": 410, "reflectance_percent": 43}, "interband_ε2": {"0.5 eV": 35, "0.75 eV": 27, "1 eV": 27, "1.25 eV": 29, "1.5 eV": 18, "2 eV": 15, "3 eV": 11, "5 eV": 6.7}, "colour_CIELAB": {"L*": 76, "a*": -3, "b*": 0, "C*": 3}, "sunlight_absorbed_by_an_opaque_piece_percent": 45, "daylight_through_a_10_nm_film_percent": 26, "width_of_hyperbolic_range_eV": 0.0, "absorption_of_a_small_sphere_in_water_um2_per_um3": {"400 to 700 nm": 17, "700 to 1350 nm": 6.5}, "mean_interband_ε2_from_800_to_2500_nm": 27}, "ground_state": {"method": "r²SCAN", "program": "our DFT code", "energy_above_hull_meV_per_atom": 0, "magnetic_order_without_4f_moments": "none"}, "notes_on_the_results": {"notes": ["Our DFT code found the electrons' ground state again for the spectrum, with its own PAW datasets, at the structure that an earlier build had relaxed. The spectrum's ε₁ includes, at each photon energy, the part from the empty bands above those that are summed, and from the atoms' cores where their datasets allow that.", "The free electrons' plasma energy is 3.75 eV (3.0 across c and 5.0 along c). The plasmon is given for light polarised along c, where the crystal conducts best. That polarisation's ε₁ first rises through zero at 1.47 eV, but with an ε₂ of 15 that is too damped to count as a plasmon. The lowest zero that is sharp, or has little loss, is the plasmon at 12.11 eV.", "For light polarised along c, the ε₂ of the transitions between bands is already over 1 at 0.3 eV, the lowest energy that is looked at, so no onset is given. A clear window, in which it stays under 1 just above the plasmon, is looked for only where the plasmon lies under 5 eV.", "At 633 nm, by axis, ε is 2.5 + 16i across c and −1.2 + 17i along c. Depending on the polarisation, it reflects 47% across c and 52% along c, a contrast of 5 points.", "The absorption of a small sphere of it in water has no strong, clear peak between 0.5 and 5 eV, but rises to 83 μm² per μm³ by 5 eV. The sphere's plasmon needs ε₁ near −3.5 and a small ε₂.", "From 0.66 eV to 1.17 eV, ε₁ is negative for one polarisation and positive for another, and that is the widest of several such stretches. But to count as hyperbolic it has to be larger in size than ε₂ in both, and no such range is 0.05 eV wide. Within that stretch it comes nearest at 1.04 eV, where ε is 7.5 + 35i across c and −4.3 + 20i along c.", "The 4f electrons of Tb are held in the core, so their absorption is missing.", "The remaining notes are on the crystal's structure and ground state.", "Learned potentials relaxed some other structures of this formula and put them higher, and DFT didn't calculate them, so one may still be lower.", "Tb is calculated as trivalent, with its 4f electrons held in the core, so their moment and levels are left out. For the structure and ground state, its PAW file is pslibrary's, regenerated with an added f projector that was set by agreement with VASP."]}, "run_times": {"this_property": ["Our DFT code, r²SCAN single point with independent-particle optics (9 atoms, 396 k-points, 89 empty bands, k·p interpolation between the k-points): 32 s on 16 vCPUs (Intel Xeon)."]}}